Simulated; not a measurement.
{"formula": "Ho2Ru2O7", "space_group": "Fd-3m", "property": "Bader charges", "method": {"name": "r²SCAN, with Bader's analysis of the density", "program": "our DFT code", "known_error": "In our tests on ten compounds of lanthanides with 4f in the core, our DFT code's charge on the lanthanide was 0.03 to 0.08 e higher than VASP's, and no other element's differed by more."}, "notes": ["Sites are numbered by element in the order of the structure's list, and are given only where an element's atoms differ by 0.05 e or more.", "A Bader charge is not an oxidation state: in a salt it's usually smaller, and in an alloy it also counts how the atoms share the space.", "Our own script averages the atoms' charges, and gives any maximum of the density on a bond between two like atoms of a non-metal or metalloid to those atoms.", "The remaining notes are on the crystal's structure and ground state.", "Ho is calculated as trivalent, with its 4f electrons held in the core, so their moment and levels are left out. Its PAW file is pslibrary's, regenerated with an added f projector that was set by agreement with VASP.", "r²SCAN can choose the wrong magnetic order, or give one to a crystal that really has none."], "caution": "The crystal's structure or ground state is in some doubt; see the notes after the results.", "values": {"mean_charges_e": {"Ho": 2.23, "Ru": 1.9, "O": -1.18}, "charges_of_unlike_sites_e": {"O1": -1.42, "O2": -1.14}, "mean_basin_volumes_Å3": {"Ho": 12.6, "Ru": 11.1, "O": 11.7}}, "structure": {"origin_choice": 2, "cell": {"a": 10.108}, "sites": [["Ho", "16c", 0, 0, 0], ["Ru", "16d", 0.5, 0.5, 0.5], ["O", "8a", 0.125, 0.125, 0.125], ["O", "48f", 0.4125, 0.125, 0.125]], "relaxed_in": "r²SCAN", "starting_structure": "a measured one from the Crystallography Open Database"}, "ground_state": {"method": "r²SCAN", "program": "our DFT code", "energy_above_hull_meV_per_atom": 0, "magnetic_order_without_4f_moments": "antiferromagnetic", "kind_of_order_is_decided_in_this_method": false}, "notes_on_the_results": {"notes": ["The remaining notes are on the crystal's structure and ground state.", "The magnetic order is undecided, since the states that were compared may fill their orbitals differently.", "In its magnetic order, a distortion shifts atoms by up to 0.02 Å, which is averaged out in the structure that is given.", "Without a U, the gap in r²SCAN of a compound with moments on an open d shell can be several times too narrow.", "The ground state leaves out spin–orbit coupling, which is strong on Ru, and can change or remove the moments, and with them the order and any gap."]}, "run_times": {"this_property": ["Our DFT code, r²SCAN single point with Bader charges (44 atoms, 72 k-points, spin-polarised): 1.7 min on 16 vCPUs (AMD EPYC)."]}}